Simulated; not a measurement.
{"formula": "La2Co7", "space_group": "P6_3/mmc", "property": "magnetic ground state among collinear orders", "method": {"name": "r²SCAN", "program": "dft", "known_error": "On metals of V to Ni other than oxides and halides in our tests, it told rightly whether a magnet has a net moment or is an antiferromagnet in 82 of 96, made strong magnets' net moments 14% too large on average, and gave moments to 13 of 22 that have no magnetic order. Its competing phases and elements may have used any of our builds. Put on one zero, their energies agreed within 0.13 meV per atom in nine of ten, but about one magnetic run in fifty ended in another state."}, "notes": ["The moments are spins alone, and a site's is that within a sphere whose radius is about 0.4 of its atom's shortest bond.", "A label such as La1 counts that element's sites, in the structure's order.", "Moments that are too large can reverse the polarisation's sign, as they do in iron.", "r²SCAN puts the magnetic metals Cr, Fe and Co too low in energy beside many of their compounds, so one that has been made can seem unstable, most of all where that element is among its competing phases.", "In our tests r²SCAN made most magnetic metals' net moments too large, a few by over half. A weak moment can be several times too large, and even a large one may not be real."], "caution": "Some of these results are doubtful; see the notes after them.", "values": {"magnetic_order": "ferromagnetic", "kind_of_order_is_decided_in_this_method": true, "net_moment_μB_per_formula_unit": 9.68, "magnetisation_T": 0.81, "site_moments_μB": {"La1": -0.33, "La2": -0.27, "Co1": 1.43, "Co2": 1.87, "Co3": 1.84, "Co4": 1.81, "Co5": 1.63}, "spin_polarisation_at_fermi_level_percent": -67, "list_of_orders": [{"order": "parallel spins", "energy_meV_per_magnetic_atom": 0}, {"order": "spins opposed in none of the Co2–Co4 pairs at 2.36 Å, none of the Co3–Co5 pairs at 2.38 Å, none of the Co2–Co5 pairs at 2.46 Å and half of the Co1–Co5 pairs at 2.59 Å", "energy_meV_per_magnetic_atom": 17.9}, {"order": "spins opposed in 1/4 of the Co2–Co4 pairs at 2.36 Å, none of the Co3–Co5 pairs at 2.38 Å, none of the Co2–Co5 pairs at 2.46 Å and none of the Co1–Co5 pairs at 2.59 Å", "energy_meV_per_magnetic_atom": 34}, {"order": "spins opposed in all of the Co2–Co4 pairs at 2.36 Å, none of the Co3–Co5 pairs at 2.38 Å, none of the Co2–Co5 pairs at 2.46 Å and none of the Co1–Co5 pairs at 2.59 Å", "energy_meV_per_magnetic_atom": 97}]}, "measured": ["Measured: saturation moment per atom 0.733 μB."], "structure": {"cell": {"a": 5.166, "c": 23.999}, "sites": [["La", "4f", "1/3", "2/3", 0.0246], ["La", "4f", "1/3", "2/3", 0.172], ["Co", "2a", 0, 0, 0], ["Co", "4e", 0, 0, 0.1745], ["Co", "4f", "1/3", "2/3", 0.6647], ["Co", "6h", 0.8311, 0.6622, 0.25], ["Co", "12k", 0.1577, 0.3154, 0.5903]], "relaxed_in": "r²SCAN", "starting_structure": "a calculated one from the Open Quantum Materials Database"}, "ground_state": {"method": "r²SCAN", "program": "dft", "energy_above_hull_meV_per_atom": 97}, "notes_on_the_results": {"notes": ["By their coarse meshes of k-points, the list's energies can be several meV off.", "The polarisation is averaged over about 0.1 eV, and is negative since it favours the minority spin.", "Another structure of this formula, one from the Materials Project in space group R-3m, lies 7 meV per atom below the crystal.", "The opposed moments on La are too small to count in the order's name, and over 0.5 μB they would make it ferrimagnetic.", "This is the lowest state found from 20 collinear starts. The list's distances and energies, per Co, are from rougher runs with fewer k-points, on the structure relaxed from parallel spins. With the two compared states relaxed and with the full k-points, the best other state lies 14.2 meV per Co higher. The list leaves out further states, from +93 up."]}}